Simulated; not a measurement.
{"formula": "Zr2Ge", "space_group": "Pnma", "property": "plasma frequency and Fermi velocity", "method": {"name": "r²SCAN", "program": "The DFT code and BoltzTraP2 26.3.1", "known_error": "In our tests on 28 metals, its plasma frequencies missed the measured ones by 13% in the median and were mostly too high, most of all in the magnets Fe and FeSn, at 1.7 and 2.6 times the measured."}, "notes": ["BoltzTraP2 interpolated the bands from 1001 irreducible k-points. The sums over the Fermi surface are at 300 K, without spin–orbit coupling. The plasma frequency is Drude's, unscreened. All electrons are taken to have one mean free path λ, which isn't calculated. Correlations that make electrons heavier are left out.", "These are the figures of the magnetic order that is given, and can change much with that order."], "caution": "The crystal's structure or ground state is in some doubt; see the notes after the results.", "values": {"plasma_frequency_eV": 2.71, "rms_fermi_velocity_1e5_m_per_s": 2.85, "resistivity_times_mean_free_path_1e-16_ohm_m2": 20.9, "lowest_plasma_frequency_eV": 2.09, "highest_plasma_frequency_eV": 3.36, "resistivity_times_mean_free_path_along_best_axis_1e-16_ohm_m2": 13.8, "resistivity_times_mean_free_path_along_worst_axis_1e-16_ohm_m2": 31.8, "spin_polarisation_of_current_percent": 12}, "structure": {"cell": {"a": 7.226, "b": 3.862, "c": 8.785}, "sites": [["Zr", "4c", 0.0428, 0.25, 0.1643], ["Zr", "4c", 0.1342, 0.25, 0.5622], ["Ge", "4c", 0.2444, 0.25, 0.8614]], "relaxed_in": "r²SCAN", "starting_structure": "a calculated one from the Alexandria database"}, "ground_state": {"method": "r²SCAN", "program": "dft", "energy_above_hull_meV_per_atom": 89, "magnetic_order": "ferromagnetic", "kind_of_order_is_decided_in_this_method": false}, "notes_on_the_results": {"notes": ["The plasma frequency is 3.36 eV along b, 2.52 along a and 2.09 along c, with a root mean square of 2.71.", "The resistivity times λ is 13.8 × 10⁻¹⁶ Ω m² along b, 25.2 along a and 31.8 along c, with a harmonic mean of 20.9.", "The mean plasma frequency is 2.03 eV for the majority spin and 1.80 eV for the minority spin, which add in squares. In these sums the two spins have 0.29 and 0.42 states per eV and atom, with root-mean-square velocities of 3.34 and 2.46 × 10⁵ m/s. With one relaxation time, the current's spin polarisation is 12%, in favour of the majority spin.", "The remaining notes are on the crystal's structure and ground state.", "The crystal lies 89 meV per atom above another structure of this formula, one built by analogy with a form of Hf₂Ge, in space group I4/mcm.", "The magnetic order is undecided, since the lowest states are too close to rank with confidence. DFT often gives a metal weak moments that the real one lacks, so this one's may not be real."]}, "run_times": {"this_property": ["r²SCAN single point with band energies, 8 runs (12 atoms, 360 k-points, spin-polarised): from 17 s (bands at 65 k-points) to 79 s (bands at 320 k-points) on 16 vCPUs, summing to 7.3 min.", "BoltzTraP2, band interpolation and Boltzmann transport, 4 runs (12 atoms): from 4 s (18 bands, 65 irreducible k-points) to 8 s (19 bands, 1,001 irreducible k-points) on 4 vCPUs, summing to 21 s.", "Together these used 2.0 vCPU-hours."]}}